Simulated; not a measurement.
{"formula": "BaB2Se4", "space_group": "Cccm", "property": "spin–orbit splittings at the band edges", "method": {"name": "r²SCAN with spin–orbit coupling", "program": "dft", "known_error": "In our tests on 11 semiconductors with no atom heavier than tellurium, r²SCAN's split-off energies were typically 5% under the measured ones (in Carrier and Wei, arXiv:cond-mat/0403409), while its gaps are usually too narrow, and its spin splittings have had only one test against measurement (Sakano et al., arXiv:1205.3005)."}, "notes": ["The bands, and so the gap, were made self-consistent with spin–orbit coupling, with no atom moved.", "The crystal has an inversion, which with time reversal keeps every level twofold, so no band's spins are split.", "Coordinates of k are in the reciprocal axes of the conventional cell.", "The remaining notes are on the crystal's structure and ground state.", "The crystal lies 16 meV per atom above another structure of this formula, one built by analogy with a form of BaB₂S₄, in space group Cc.", "The gap in r²SCAN+rVV10 is typically 20 to 30% too narrow, by our tests."], "structure": {"cell": {"a": 5.542, "b": 11.079, "c": 11.089}, "sites": [["Ba", "4a", 0, 0, 0.25], ["B", "8l", 0.0002, 0.2517, 0], ["Se", "8k", 0.25, 0.25, 0.1393], ["Se", "8l", 0.2495, 0.8894, 0]], "relaxed_in": "r²SCAN+rVV10", "starting_structure": "a calculated one, made by putting other elements into a structure from the Materials Project or the Crystallography Open Database and relaxing it with the learned potential PET-OMat"}, "values": {"r²SCAN_gap_without_the_coupling_eV": 1.95, "r²SCAN_gap_with_the_coupling_eV": 1.81, "valence_top_at": "Γ", "conduction_bottom_at": "zone-boundary point k = (0, 1, 0)", "valence_spin_splitting_meV": 0, "valence_spin_splitting_coefficient_α_eV_Å": 0, "conduction_spin_splitting_meV": 0, "conduction_spin_splitting_coefficient_α_eV_Å": 0}, "ground_state": {"method": "r²SCAN+rVV10", "program": "dft", "energy_above_hull_meV_per_atom": 16, "magnetic_order": "none"}, "notes_on_the_results": {"notes": ["Without the coupling, neither edge is a threefold level that lies clear of the other bands, so no split-off energy is given."]}, "run_times": {"this_property": ["r²SCAN single point, 2 runs (14 atoms): 9 s (24 k-points) and 20 s (144 k-points) on 4 vCPUs (AMD EPYC).", "r²SCAN single point with band energies (14 atoms, 24 k-points, bands at 56 k-points): 12 s on 16 vCPUs (AMD EPYC).", "r²SCAN single point with band energies (14 atoms, 24 k-points, bands at 8 k-points): 13 s on 4 vCPUs (AMD EPYC).", "r²SCAN+SOC single point with band energies (14 atoms, 24 k-points, with a search for the band edges over many further k-points): 18 s on 16 vCPUs (AMD EPYC).", "Together these used 11 vCPU-minutes."]}}